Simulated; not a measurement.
{"formula": "WSeS", "space_group": "P-3m1", "property": "effective masses", "method": {"name": "r²SCAN+rVV10 without spin–orbit coupling or phonons, as the bare bands' conductivity masses, averaged over each edge's carriers at 300 K", "program": "Our DFT code and BoltzTraP2 26.3.1", "known_error": "In our tests against HSE06 with spin–orbit coupling, r²SCAN's mean masses were 8% off for the electrons of 12 semiconductors and 13% off for the holes of nine, which were mostly too light."}, "notes": ["A carrier's mass is the harmonic mean over directions.", "The distance to the next band is the least at one k-point, among the states within 0.1 eV of the edge.", "Spin–orbit coupling on its heavy atoms can change the masses markedly.", "Coordinates of k are in the reciprocal axes of the conventional cell."], "caution": "The crystal's structure or ground state is in some doubt; see the notes after the results.", "structure": {"cell": {"a": 3.234, "c": 12.829}, "sites": [["W", "2d", "1/3", "2/3", 0.2402], ["Se", "2d", "1/3", "2/3", 0.6274], ["S", "2d", "1/3", "2/3", 0.879]], "relaxed_in": "r²SCAN+rVV10", "starting_structure": "a calculated one from the Materials Project"}, "values": {"electron_mass_mₑ": 0.57, "electron_masses_by_direction_mₑ": {"in the ab plane": 0.57, "along c": 0.55}, "electron_density_of_states_mass_mₑ": 1.8, "effective_density_of_conduction_states_at_300_K_per_cm3": 6.1e+19, "conduction_bottom_at": "near k = (0.18, 0.18, 0)", "distance_to_the_next_conduction_band_eV": 0.59, "hole_mass_mₑ": 0.83, "hole_masses_by_direction_mₑ": {"in the ab plane": 0.67, "along c": 1.6}, "hole_density_of_states_mass_mₑ": 0.84, "effective_density_of_valence_states_at_300_K_per_cm3": 1.9e+19, "valence_top_at": "Γ", "distance_to_the_next_valence_band_eV": 0.54}, "ground_state": {"method": "r²SCAN+rVV10", "program": "our DFT code", "energy_above_hull_meV_per_atom": 11, "magnetic_order": "none"}, "notes_on_the_results": {"notes": ["The remaining notes are on the crystal's structure and ground state.", "Only estimates put some other structures of this formula higher, so one may still be lower. They rest on stored DFT results in VASP's r²SCAN+rVV10, shifted by a fit to the scale of our DFT code's r²SCAN+rVV10. Only the shift depends on structures that a learned potential relaxed.", "At its size, the gap in r²SCAN+rVV10 is typically 20 to 40% too narrow, by our tests, and can be under half the real one."]}, "run_times": {"this_property": ["Our DFT code, r²SCAN+rVV10 single point with band energies, 2 runs (6 atoms, 225 k-points): 14 s (bands at 77 k-points) and 24 s (bands at 189 k-points) on 4 vCPUs.", "Our DFT code, r²SCAN+rVV10 single point with band energies, 3 runs (6 atoms, 225 k-points): from 7 s to 10 s (both of those: bands at 320 k-points) on 16 vCPUs, summing to 27 s.", "BoltzTraP2, band interpolation and Boltzmann transport (6 atoms, 3 bands, 480 irreducible k-points): 9 s on 4 vCPUs (Intel Xeon).", "Together these used 10 vCPU-minutes."]}}